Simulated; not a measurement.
{"formula": "Ti3Rh3Ga2", "space_group": "R3m", "property": "magnetic moments under pressure", "method": {"name": "r²SCAN, from cells of slightly less and more volume with the shape and atoms relaxed, at 0 K", "program": "dft", "known_error": "In our tests of r²SCAN on three strongly magnetic metals, the net moment's fall with pressure was within 12% of the measured one in two of them, but three times too small in YFe₂, and in 29 crystals whose d ln m/d ln V was 1 or more, another meta-GGA found no magnetic order in half, and typically differed by a factor of two in the rest."}, "notes": ["The remaining notes are on the crystal's structure and ground state.", "r²SCAN can give a metal moments that are too large, or that the real one lacks, and can choose the wrong order."], "caution": "The crystal's structure or ground state is in some doubt; see the notes after the results.", "structure": {"cell": {"a": 4.332, "c": 21.368}, "sites": [["Ti", "3a", 0, 0, 0], ["Ti", "3a", 0, 0, 0.1264], ["Ti", "3a", 0, 0, 0.5046], ["Rh", "3a", 0, 0, 0.3762], ["Rh", "3a", 0, 0, 0.6276], ["Rh", "3a", 0, 0, 0.8777], ["Ga", "3a", 0, 0, 0.254], ["Ga", "3a", 0, 0, 0.7499]], "relaxed_in": "r²SCAN", "starting_structure": "a calculated one from the Alexandria database"}, "values": {"log_moment_slope_with_log_volume": 0.43, "hydrostatic_bulk_modulus_GPa": 183}, "ground_state": {"method": "r²SCAN", "program": "dft", "energy_above_hull_meV_per_atom": 15, "magnetic_order": "ferromagnetic", "kind_of_order_is_decided_in_this_method": false}, "notes_on_the_results": {"notes": ["With 2% less and more volume (steps of 0.02 in ln V), and the shape and atoms relaxed, in the same magnetic order, the pressure changes by +3.84 and −3.50 GPa, which is a bulk modulus of 183 GPa. Each 1% of volume changes a by 0.32% and c by 0.35%.", "The integral of the spin density's size, which is 0.40 μB per atom, changes by −0.85% when squeezed and by +0.89% when stretched, so d ln m/d ln V is 0.43. The net moment changes by −0.012 and +0.014 μB per formula unit.", "The remaining notes are on the crystal's structure and ground state.", "The magnetic order is undecided, since the lowest states are too close to rank with confidence."]}, "run_times": {"this_property": ["r²SCAN relaxation in a fixed cell, 5 runs (8 atoms, 864 k-points, spin-polarised): from 22 s (1 step) to 57 s (5 steps) on 16 vCPUs (Intel Xeon), summing to 3.0 min."]}}